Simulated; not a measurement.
{"formula": "WO3", "space_group": "R-3c", "property": "Bader charges", "method": {"name": "r²SCAN, with Bader's analysis of the density", "program": "our DFT code", "known_error": "In our tests on over 100 crystals, our DFT code's and VASP's mean charges of an element differed by 0.01 e in the median, and by about 0.3 e at most, in perchlorates, where our DFT code's match a calculation with all the electrons."}, "notes": ["A Bader charge is not an oxidation state: in a salt it's usually smaller, and in an alloy it also counts how the atoms share the space.", "Our own script averages the atoms' charges, and gives any maximum of the density on a bond between two like atoms of a non-metal or metalloid to those atoms.", "The values leave out spin–orbit coupling.", "The remaining notes are on the crystal's structure and ground state.", "The gap in r²SCAN is typically 20 to 30% too narrow, by our tests.", "With spin–orbit coupling a gap in r²SCAN is usually too narrow, so it needn't be nearer the real one than the gap without."], "caution": "The crystal's structure or ground state is in some doubt; see the notes after the results.", "values": {"mean_charges_e": {"W": 3.25, "O": -1.08}, "mean_basin_volumes_Å3": {"W": 8.6, "O": 14.3}}, "structure": {"cell": {"a": 5.245, "c": 13.153}, "sites": [["W", "6b", 0, 0, 0], ["O", "18e", 0.4353, 0, 0.25]], "relaxed_in": "r²SCAN", "starting_structure": "a calculated one from the Open Quantum Materials Database"}, "ground_state": {"method": "r²SCAN", "program": "our DFT code", "energy_above_hull_meV_per_atom": 40, "magnetic_order": "none"}, "notes_on_the_results": {"notes": ["The remaining notes are on the crystal's structure and ground state.", "The crystal lies 40 meV per atom above another structure of this formula, a measured one (COD 2106293) in space group P-1."]}, "run_times": {"this_property": ["Our DFT code, r²SCAN single point with Bader charges (8 atoms, 7×7×7 k-mesh): 9 s on 4 vCPUs (AMD EPYC)."]}}